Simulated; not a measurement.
{"formula": "ScPd7Te2", "space_group": "I4/mmm", "property": "optical response and colour of a metal", "method": {"name": "r²SCAN", "program": "dft", "known_error": "In our tests on 21 metals, its reflectance near 633 nm missed the measured one by 4 percentage points in the median, but by 19 to 28 in copper, TiN and AuAl₂, and in an earlier test by 38 in VN."}, "notes": ["The spectrum is that of independent particles, without local fields or spin–orbit coupling. The free electrons' damping isn't calculated, but taken as 0.1 eV. The transitions between bands are smeared by 0.1 eV, and their lifetimes, which would smooth peaks and dips, are left out.", "A reflectance is a flat surface's at normal incidence, and the colour is that of its mirror reflection in daylight. They and ε are means over polarisations. The film is free-standing and has that mean ε, and the sunlight is AM1.5G. The sphere is far smaller than the wavelength, and a value for a range is a mean over photon energy.", "The lowest plasmon is taken as the first energy at which ε₁ rises through zero with an ε₂ under 2, or under 5 if that zero is sharp."], "values": {"unscreened_plasma_energy_of_free_electrons_eV": 2.98, "least_unscreened_plasma_energy_over_polarisations_eV": 2.68, "polarisation_of_plasmon_and_onset": "across c", "lowest_plasmon_eV": null, "interband_onset_eV": null, "reflectance_percent": {"450 nm": 52, "550 nm": 58, "633 nm": 59, "650 nm": 59}, "permittivity_at_633_nm": {"ε1": -2.2, "ε2": 27}, "interband_ε2": {"0.5 eV": 33, "0.75 eV": 27, "1 eV": 34, "1.25 eV": 29, "1.5 eV": 38, "2 eV": 27, "3 eV": 12, "5 eV": 6.6}, "plasmonic_quality_−ε1/ε2_at_633_nm": 0.08, "colour_CIELAB": {"L*": 81, "a*": 0, "b*": 5, "C*": 5}, "sunlight_absorbed_by_an_opaque_piece_percent": 42, "daylight_through_a_10_nm_film_percent": 21, "width_of_hyperbolic_range_eV": 0.0, "absorption_of_a_small_sphere_in_water_um2_per_um3": {"400 to 700 nm": 16, "700 to 1350 nm": 3.7}, "mean_interband_ε2_from_800_to_2500_nm": 32}, "structure": {"cell": {"a": 4.059, "c": 22.056}, "sites": [["Sc", "2a", 0, 0, 0], ["Pd", "2b", 0, 0, 0.5], ["Pd", "4d", 0, 0.5, 0.25], ["Pd", "8g", 0, 0.5, 0.0874], ["Te", "4e", 0, 0, 0.3324]], "relaxed_in": "r²SCAN", "starting_structure": "a calculated one from the Alexandria database"}, "ground_state": {"method": "r²SCAN", "program": "dft", "energy_above_hull_meV_per_atom": 44, "magnetic_order": "none"}, "notes_on_the_results": {"notes": ["The free electrons' plasma energy is 2.98 eV (3.1 across c and 2.7 along c). The plasmon is given for light polarised across c, where the crystal conducts best. That polarisation's ε₁ first rises through zero at 0.55 eV, but with an ε₂ of 27 that is too damped to count as a plasmon. That polarisation has no plasmon up to 24 eV.", "Up to 8 eV, the mean ε₂ of the transitions between bands has a local peak of 39 at 1.5 eV. For light polarised across c, the ε₂ of the transitions between bands is already over 1 at 0.3 eV, the lowest energy that is looked at, so no onset is given.", "At 633 nm, depending on the polarisation, it reflects 56% across c and 65% along c, a contrast of 9 points.", "The absorption of a small sphere of it in water has no strong, clear peak between 0.5 and 5 eV, but rises to 77 μm² per μm³ by 5 eV. The sphere's plasmon needs ε₁ near −3.5 and a small ε₂.", "From 3.49 eV to 3.90 eV, ε₁ is negative for one polarisation and positive for another, and that is the widest of several such stretches. But to count as hyperbolic it has to be larger in size than ε₂ in both, and no such range is 0.05 eV wide. Within that stretch it comes nearest at 3.80 eV, where ε is 0.58 + 10i across c and −1.2 + 8.5i along c."]}, "run_times": {"this_property": ["r²SCAN single point with independent-particle optics (10 atoms, 324 k-points, 162-point k-mesh for the optics, 180 bands, k·p interpolation between the k-points): 2.3 min on 4 vCPUs (AMD EPYC)."]}}